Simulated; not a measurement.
{"material": "Nb(110) on BaO-ended BaZrO₃(001) (cubic perovskite structure)", "family": "metal films on oxides and halides", "design": {"metal": "Nb(110)", "substrate": "BaZrO3(001):BaO"}, "interface": "Nb(110) on BaO-ended BaZrO₃(001) (cubic perovskite structure)", "metal_structure": "bcc", "model": "A clean film on a clean face, at 0 K. It is strained to a common cell with at least six of its atoms to a layer, and never to a smaller one or a multiple of that, even where the two lattices match, so it usually meets the face at many different sites. The work of adhesion is the work to part them, or twice the metal's surface energy if that is less. The contact angle follows from it by the Young–Dupré equation.", "method": "r²SCAN+rVV10 with PAW at 450 eV, in the DFT code. The learned potential PET-MAD searched for the face's reconstruction and the film's placing, and DFT relaxed the lowest that it found, with the ceramic's lower half held and the film's outer layers rigid. There is no dipole correction. Each material's crystal and surface energy, and an insulator's band edges, were calculated once beforehand, and aren't among this design's timed runs.", "check_against_measurements": {"summary": "The work of adhesion was compared with published wetting, mostly read at second hand (Harding 1970, Ogino 1973, Li 1992, Gladkikh 2015, and others). Nearly all is of liquid drops, whose works were divided by 0.78, the median ratio of the liquids' measured tensions to the calculated surface energies. On 46 pairs, changes were 0.73 J/m² off, against 0.84 for predicting none, but changes of substrate alone were no better than predicting none, and Fe, Co and Ni on silica came out about 1 J/m² too low. So the least change is supported only for a change of metal. A single contact angle, fitted to all pairs, does better, at 0.60. Pairs that reacted in the laboratory were left out, though some are allowed here, such as Ti on MgO. The angle was not scored, and the height and the barrier are unchecked. Three pairs that were found later, on Y₂O₃ and BaTiO₃, were missed by 0.4 to 0.6 J/m², and leave those figures nearly as they are. Only 16 of the listed crystals were compared, so the rest are unchecked, as are films of Sb, Bi and compounds.", "properties": {"work of adhesion": {"bar": "missed, with an error in a change of 0.73 J/m² where at most 0.45 was allowed, and 73% of signs right where 80% were needed", "least_change_taken_as_resolved": "0.8 J/m²"}}, "failed": {"a work of adhesion's change between two substrates": "an error in a change of 0.68 J/m², against a bar of 0.45 and 0.60 for predicting no change"}}, "warnings": ["A barrier below about 1 eV may be no barrier at all, since r²SCAN's Fermi level stops near its own conduction edge, which lies up to 0.8 eV below HSE06's."], "work_of_adhesion_J_per_m2": 1.01, "work_to_part_J_per_m2": 1.01, "work_to_part_before_sides_relax_J_per_m2": 2.01, "work_to_part_by_PET_MAD_J_per_m2": 0.71, "given_back_as_sides_relax_J_per_m2": {"film": 0.78, "ceramic": 0.22}, "contact_angle_degrees": 126, "metal_surface_energy_J_per_m2": 2.48, "ceramic_surface_energy_mean_of_both_faces_J_per_m2": 1.36, "first_layer_above_highest_ceramic_atom_angstrom": 2.5, "first_layer_to_nearest_ceramic_atom": {"Nb–Ba": {"least_angstrom": 3.11, "mean_angstrom": 3.33, "film_atoms": 9, "film_atoms_near_the_least": 8, "near_means_within_angstrom": 0.35}, "Nb–O": {"least_angstrom": 2.12, "mean_angstrom": 3.03, "film_atoms": 9, "film_atoms_near_the_least": 4, "near_means_within_angstrom": 0.35}, "Nb–Zr": {"least_angstrom": 4.27, "mean_angstrom": 4.92, "film_atoms": 9, "film_atoms_near_the_least": 4, "near_means_within_angstrom": 0.35}}, "in_the_top_angstrom_of_a_cell_of_the_bare_face": "1 O and 1 Ba", "area_angstrom2": 70.3, "film_principal_strains": [0.0389, -0.0205], "angle_as_laid_between_film_shortest_in_plane_bond_and_face_shortest_repeat_degrees": 0.0, "k_mesh": [3, 3, 1], "electron_barrier_with_HSE06_edges_eV": 0.63, "ceramic_HSE06_gap_on_its_mesh_eV": 4.71, "barrier_range_over_the_middle_atoms_eV": 0.88, "barrier_definition": "The bulk's HSE06 conduction edge, lined up on the electrostatic potential at the slab's middle atoms, less the slab's r²SCAN+rVV10 Fermi level. The range is the span of those atoms' line-ups. That span is between single sites of a thin, relaxed slab, and isn't the mean's error. In 173 test designs the innermost atoms alone moved the mean by at most about 0.25 eV.", "bulk_HSE06_and_r2SCAN_edges_seconds_on_16_CPUs": 10, "structure_relaxed_by_PET_MAD": {"cell_angstrom": [[8.387, 0.0, 0.0], [0.0, 8.387, 0.0], [0.0, 0.0, 26.828]], "elements": ["Ba", "Ba", "Ba", "Ba", "O", "O", "O", "O", "Zr", "Zr", "Zr", "Zr", "O", "O", "O", "O", "O", "O", "O", "O", "Ba", "Ba", "Ba", "Ba", "O", "O", "O", "O", "Zr", "Zr", "Zr", "Zr", "O", "O", "O", "O", "O", "O", "O", "O", "Nb", "Nb", "Nb", "Nb", "Nb", "Nb", "Nb", "Nb", "Nb", "Nb", "Nb", "Nb", "Nb", "Nb", "Nb", "Nb", "Nb", "Nb", "Nb", "Nb", "Nb", "Nb", "Nb", "Nb", "Nb", "Nb", "Nb", "Nb", "Nb", "Nb", "Nb", "Nb", "Nb", "Nb", "Nb", "Nb"], "positions_angstrom": [[8.374, 0.02, 11.572], [8.399, 4.169, 11.573], [4.302, -0.005, 11.399], [4.083, 4.205, 11.396], [2.255, 6.599, 11.764], [2.308, 1.93, 11.769], [6.134, 5.986, 11.766], [6.083, 2.274, 11.767], [2.093, 6.338, 9.626], [2.102, 2.079, 9.605], [6.291, 6.247, 9.625], [6.283, 2.119, 9.606], [-0.0, 6.292, 9.738], [0.0, 2.095, 9.736], [4.194, 6.29, 9.547], [4.194, 2.098, 9.524], [2.07, 0.017, 9.52], [2.046, 4.206, 9.68], [6.341, -0.011, 9.682], [6.32, 4.18, 9.52], [0.0, 0.0, 7.491], [0.0, 4.193, 7.491], [4.193, 0.0, 7.491], [4.193, 4.193, 7.491], [2.097, 6.29, 7.491], [2.097, 2.097, 7.491], [6.29, 6.29, 7.491], [6.29, 2.097, 7.491], [2.097, 6.29, 5.516], [2.097, 2.097, 5.516], [6.29, 6.29, 5.516], [6.29, 2.097, 5.516], [8.386, 6.29, 5.502], [8.386, 2.097, 5.502], [4.193, 6.29, 5.502], [4.193, 2.097, 5.502], [2.096, 8.386, 5.5], [2.096, 4.193, 5.5], [6.29, 8.386, 5.5], [6.29, 4.193, 5.5], [10.909, 7.02, 13.875], [8.389, 6.297, 14.648], [14.257, 5.568, 13.87], [10.982, 10.126, 13.836], [8.365, 9.136, 14.614], [13.785, 8.147, 14.548], [11.381, 4.442, 14.542], [8.41, 11.847, 14.614], [14.185, 10.852, 13.835], [12.582, 6.294, 16.568], [9.835, 5.361, 16.706], [6.967, 4.408, 16.652], [12.513, 9.103, 16.565], [9.811, 8.176, 16.655], [6.946, 7.221, 16.707], [12.649, 11.868, 16.569], [9.841, 10.953, 16.682], [6.938, 10.019, 16.679], [11.185, 7.223, 18.997], [8.389, 6.291, 18.997], [13.98, 5.359, 18.997], [11.185, 10.018, 18.997], [8.389, 9.086, 18.997], [13.98, 8.154, 18.997], [11.185, 4.427, 18.997], [8.389, 11.882, 18.997], [13.98, 10.95, 18.997], [12.582, 6.291, 21.328], [9.787, 5.359, 21.328], [6.991, 4.427, 21.328], [12.582, 9.086, 21.328], [9.787, 8.155, 21.328], [6.991, 7.223, 21.328], [12.582, 11.882, 21.328], [9.787, 10.95, 21.328], [6.991, 10.018, 21.328]]}, "structure_relaxed_by_DFT": {"cell_angstrom": [[8.387, 0.0, 0.0], [0.0, 8.387, 0.0], [0.0, 0.0, 26.828]], "elements": ["Ba", "Ba", "Ba", "Ba", "O", "O", "O", "O", "Zr", "Zr", "Zr", "Zr", "O", "O", "O", "O", "O", "O", "O", "O", "Ba", "Ba", "Ba", "Ba", "O", "O", "O", "O", "Zr", "Zr", "Zr", "Zr", "O", "O", "O", "O", "O", "O", "O", "O", "Nb", "Nb", "Nb", "Nb", "Nb", "Nb", "Nb", "Nb", "Nb", "Nb", "Nb", "Nb", "Nb", "Nb", "Nb", "Nb", "Nb", "Nb", "Nb", "Nb", "Nb", "Nb", "Nb", "Nb", "Nb", "Nb", "Nb", "Nb", "Nb", "Nb", "Nb", "Nb", "Nb", "Nb", "Nb", "Nb"], "positions_angstrom": [[8.41, 0.018, 11.544], [8.364, 4.175, 11.544], [4.312, -0.006, 11.41], [4.075, 4.199, 11.41], [2.244, 6.606, 11.74], [2.314, 1.924, 11.744], [6.143, 5.975, 11.742], [6.074, 2.27, 11.744], [2.098, 6.333, 9.637], [2.106, 2.079, 9.612], [6.289, 6.248, 9.636], [6.281, 2.115, 9.613], [0.0, 6.29, 9.692], [0.0, 2.097, 9.697], [4.194, 6.29, 9.534], [4.194, 2.097, 9.505], [2.074, 0.016, 9.494], [2.053, 4.204, 9.653], [6.334, -0.01, 9.653], [6.312, 4.177, 9.495], [0.0, 0.0, 7.491], [0.0, 4.193, 7.491], [4.193, 0.0, 7.491], [4.193, 4.193, 7.491], [2.097, 6.29, 7.491], [2.097, 2.097, 7.491], [6.29, 6.29, 7.491], [6.29, 2.097, 7.491], [2.097, 6.29, 5.516], [2.097, 2.097, 5.516], [6.29, 6.29, 5.516], [6.29, 2.097, 5.516], [8.386, 6.29, 5.502], [8.386, 2.097, 5.502], [4.193, 6.29, 5.502], [4.193, 2.097, 5.502], [2.096, 8.386, 5.5], [2.096, 4.193, 5.5], [6.29, 8.386, 5.5], [6.29, 4.193, 5.5], [10.955, 7.052, 13.886], [8.388, 6.292, 14.581], [14.207, 5.53, 13.884], [10.988, 10.102, 13.837], [8.357, 9.113, 14.57], [13.78, 8.153, 14.516], [11.383, 4.429, 14.515], [8.419, 11.857, 14.57], [14.175, 10.867, 13.837], [12.581, 6.291, 16.508], [9.828, 5.369, 16.651], [6.969, 4.405, 16.605], [12.535, 9.107, 16.539], [9.807, 8.178, 16.605], [6.949, 7.213, 16.651], [12.628, 11.862, 16.539], [9.833, 10.957, 16.604], [6.943, 10.012, 16.604], [11.184, 7.223, 18.909], [8.388, 6.291, 18.909], [13.979, 5.36, 18.909], [11.184, 10.019, 18.909], [8.388, 9.087, 18.909], [13.979, 8.155, 18.909], [11.184, 4.428, 18.909], [8.388, 11.882, 18.909], [13.979, 10.95, 18.909], [12.582, 6.291, 21.24], [9.786, 5.36, 21.24], [6.99, 4.428, 21.24], [12.582, 9.087, 21.24], [9.786, 8.155, 21.24], [6.99, 7.223, 21.24], [12.582, 11.882, 21.24], [9.786, 10.951, 21.24], [6.99, 10.019, 21.24]]}, "run_times": ["search of a film's placings with PET-MAD (76 atoms): 48 s on 16 vCPUs (Intel Xeon).", "r²SCAN+rVV10 relaxation of a slab, 5 runs (36 to 76 atoms): 37 to 182 s each on 16 vCPUs (AMD EPYC).", "r²SCAN+rVV10 levels of a slab (76 atoms): 51 s on 16 vCPUs (AMD EPYC)."]}